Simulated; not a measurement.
{"formula": "YCu2S3", "space_group": "C2/m", "property": "optical response and colour of a metal", "method": {"name": "r²SCAN", "program": "dft", "known_error": "In our tests on 21 metals, its reflectance near 633 nm missed the measured one by 4 percentage points in the median, but by 19 to 28 in copper, TiN and AuAl₂, and in an earlier test by 38 in VN."}, "notes": ["The spectrum is that of independent particles, without local fields or spin–orbit coupling. The free electrons' damping isn't calculated, but taken as 0.1 eV. The transitions between bands are smeared by 0.1 eV, and their lifetimes, which would smooth peaks and dips, are left out.", "A reflectance is a flat surface's at normal incidence, and the colour is that of its mirror reflection in daylight. They and ε are means over polarisations. The film is free-standing and has that mean ε, and the sunlight is AM1.5G. The sphere is far smaller than the wavelength, and a value for a range is a mean over photon energy.", "r²SCAN puts the filled d bands of Cu too high, so any transitions from them begin too low, in a true metal by some tenths of an eV.", "The lowest plasmon is taken as the first energy at which ε₁ rises through zero with an ε₂ under 2, or under 5 if that zero is sharp. The strongest peak of energy loss can lie far higher. Over 8 eV ε₁ often grazes zero, so the plasmon can be many eV wide, and another zero could have counted. Its energy hasn't been tested against measurement."], "structure": {"cell": {"a": 21.013, "b": 3.973, "c": 5.657, "beta": 104.77}, "sites": [["Y", "4i", 0.1432, 0, 0.3891], ["Cu", "4i", 0.213, 0, 0.9049], ["Cu", "4i", 0.4467, 0, 0.2814], ["S", "4i", 0.1033, 0, 0.8636], ["S", "4i", 0.2702, 0, 0.3051], ["S", "4i", 0.4434, 0, 0.6883]], "relaxed_in": "r²SCAN", "starting_structure": "a calculated one from the Alexandria database"}, "values": {"unscreened_plasma_energy_of_free_electrons_eV": 2.13, "least_unscreened_plasma_energy_over_polarisations_eV": 1.61, "polarisation_of_plasmon_and_onset": "in the direction in which the crystal conducts best", "lowest_plasmon_eV": 18.06, "interband_onset_eV": null, "reflectance_percent": {"450 nm": 24, "550 nm": 23, "633 nm": 17, "650 nm": 16}, "permittivity_at_633_nm": {"ε1": 5.7, "ε2": 1.1}, "interband_ε2": {"0.5 eV": 23, "0.75 eV": 7.6, "1 eV": 2.8, "1.25 eV": 2.1, "1.5 eV": 2.2, "2 eV": 1.2, "3 eV": 4.3, "5 eV": 6.5}, "colour_CIELAB": {"L*": 54, "a*": -4, "b*": -4, "C*": 6}, "sunlight_absorbed_by_an_opaque_piece_percent": 71, "daylight_through_a_10_nm_film_percent": 70, "width_of_hyperbolic_range_eV": 0.06, "absorption_of_a_small_sphere_in_water_um2_per_um3": {"400 to 700 nm": 7.1, "700 to 1350 nm": 15}, "mean_interband_ε2_from_800_to_2500_nm": 5.7}, "ground_state": {"method": "r²SCAN", "program": "dft", "energy_above_hull_meV_per_atom": 100, "magnetic_order": "none"}, "notes_on_the_results": {"notes": ["The free electrons' plasma energy is 2.13 eV (2.5 at 12° from c, 2.2 along b and 1.6 at 27° from a). The plasmon is given for light polarised in the direction in which the crystal conducts best. That polarisation's ε₁ first rises through zero at 1.30 eV, but with an ε₂ of 2.3 that is too damped to count as a plasmon. With such a loss a zero counts only if its width is under a fifth of its energy, and this one's width is 0.30 eV, which depends on the assumed damping. The lowest zero that is sharp, or has little loss, is the plasmon at 18.06 eV.", "Up to 8 eV, the mean ε₂ of the transitions between bands has local peaks of 7.1 at 4.0 eV and 6.5 at 5.0 eV. For light polarised in the direction in which the crystal conducts best, the ε₂ of the transitions between bands is already over 1 at 0.3 eV, the lowest energy that is looked at, so no onset is given. But it falls under 1 higher up. Counting only energies below 5 eV, it stays there longest from 1.82 eV, and that stretch ends at 2.12 eV. A clear window, in which it stays under 1 just above the plasmon, is looked for only where the plasmon lies under 5 eV.", "At 633 nm, by axis, ε is 4.2 + 0.69i at 20° from c, 4.4 + 1.9i along b and 8.6 + 0.75i at 35° from a. Depending on the polarisation, the reflectance runs from 12 to 24%, a contrast of 12 points.", "Between 0.5 and 5 eV, a small sphere of it in water absorbs with its most prominent peak at 1.10 eV, where its cross-section for each volume is 36 μm² per μm³ and ε is −3.0 + 1.7i for the polarisation that absorbs most. The sphere's plasmon needs ε₁ near −3.5 and a small ε₂.", "From 1.10 eV to 1.16 eV the crystal is hyperbolic: ε₁ is negative for one polarisation and positive for another, and in both larger in size than ε₂. The loss matters least at 1.13 eV, where ε is −2.4 + 1.6i along b and 2.8 + 2.1i at 27° from a. Its lower end is set by the positive ε₁, and just beyond it ε is 1.9 + 1.9i at 29° from a. Its upper end is set by the negative ε₁, and just beyond it ε is −1.5 + 1.5i along b."]}, "run_times": {"this_property": ["r²SCAN single point with independent-particle optics (12 atoms, 336 k-points, 168-point k-mesh for the optics, 145 bands, k·p interpolation between the k-points): 51 s on 16 vCPUs (Intel Xeon)."]}}